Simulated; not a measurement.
{"material": "amorphous SiO₂/largely crystalline HfO₂ with an oxide layer of 75% Pm and 25% Ce", "family": "dipole layers between amorphous silica and largely crystalline hafnia", "design": {"dopant": "Ce", "codopant": "Pm", "share": 75}, "added_cations_1e14_per_cm2": {"Ce": 1.81, "Pm": 5.44}, "method": "Learned potentials made this structure. NEP89 quenched the two films, and PET-MAD relaxed them, and then, with every mass set to 25 u, melted the middle of the stack at 5000 K, held it at 3200 K for 4.5 ps, cooled it to 1400 K in 9 ps and then to 100 K, and relaxed it. r²SCAN in our DFT code at 500 eV (PAW, Γ point, dipole correction) then relaxed it for up to 12 steps, towards 0.12 eV/Å. Atoms tagged 0 stayed where the potentials put them, and those tagged 2 moved as one body. The undoped stacks' and crystalline oxides' values were calculated beforehand in our DFT code, with the same PAW files. A threshold shift is the vacuum step of a blank, which is the same stack with a layer of HfO₂, less this stack's. The learned potential is poor for open 4f shells, so it melted La in place of Pm, and only the DFT relaxation tells the two apart. There Pm is trivalent, with its 4f electrons held in the core, so their levels are left out of the gap.", "check_against_measurements": "This method missed its check: for six elements, differences between mean shifts were 0.32 V off, where 0.25 was allowed and predicting no change gives 0.44. That supports a large change's direction, and not its size. The other quantities are unchecked. No measured shift was compared for Ce. No measured shift was compared for Pm.", "limits": "There is no silicon channel, gate metal or fixed charge, and the layer was put at the interface by hand. The potentials have no explicit long-range electrostatics. PET-MAD's energies favour large dipoles more than r²SCAN's do, so it probably exaggerates differences between layers. The slab's free faces can set its gap. The melt's height is fixed by an assumed volume for each oxide, which the added thickness mostly repeats.", "note": "This is one small glass. Its step scatters from glass to glass by 0.6 to 1.2 V, depending on the layer, so only the mean of many is a prediction. A state's shares are as our DFT code divides it among the atoms, and another division would give other shares.", "caution": "Some of these results are doubtful; see the notes after them.", "zero_of_the_shifts": "The blank only adds HfO₂ to HfO₂, which should shift nothing, yet its vacuum step lies 0.26 ± 0.05 V from that of the stack with no layer, for an unknown cause. So the zero of these shifts is unsure by about that much, and those from the blank were mostly more negative than the measured ones.", "threshold_shift_of_all_cells_V": {"mean": -0.546, "standard_error": 0.064, "cells": 127, "mean_from_the_stack_with_no_layer": -0.279}, "r2SCAN": {"vacuum_step_hafnia_less_silica_eV": 0.397, "slab_gap_eV": 1.376, "highest_filled_state_shares": {"O": 0.96, "Si": 0.0, "Hf": 0.04, "Ce": 0.0, "Pm": 0.0}, "lowest_empty_state_shares": {"O": 0.04, "Si": 0.0, "Hf": 0.0, "Ce": 0.95, "Pm": 0.0}, "threshold_shift_V": -2.252, "largest_force_left_eV_per_angstrom": 1.047, "dopants": {"Ce": {"effective_coordination_number": 4.01, "oxygen_bond_angstrom": 2.161, "share_of_its_oxygens_on_Si": 0.5, "share_of_its_oxygens_on_Hf": 0.25}, "Pm": {"effective_coordination_number": 5.31, "oxygen_bond_angstrom": 2.358, "share_of_its_oxygens_on_Si": 0.38, "share_of_its_oxygens_on_Hf": 0.5}}, "Si_O_Si_bridges": 42, "oxygens_on_one_Si": 12, "O_O_bonds": 0}, "structure_from_the_learned_potentials": {"cell_angstrom": [10.5, 10.5, 29.0], "elements": "O O O O O O O O O O Si O O Si O Si O Si Si Si O O Si O Si Si O O O O O O O O O Si Si Si Si O O O O Si Si Si Si O O O O O O Si O Si Si Si O Si Si O O O Si O O O O O O O Hf O O Hf O O O Hf Hf O Hf O Hf Hf Hf Hf O Hf O O Hf O O O Hf Hf Hf O O O O O O O O O O O O Hf Hf O Hf Hf O O O Hf O O Hf O O O O O Hf O O O O O O Hf O O Hf O O O O Hf Ce O Ce O Pm Pm O Pm O Pm O O O Pm Pm O O O O O O", "tags": "000000101001100110010111001110000001011111110011010100101011101010111111111211222211112211212122112222211112221211221211111121212122122122112222111111111111111111111", "positions_angstrom": [[5.554, 1.892, 6.026], [6.562, 4.452, 5.518], [10.26, 9.547, 7.464], [0.335, 1.472, 8.583], [4.855, 10.169, 7.391], [3.696, 0.195, 5.05], [7.647, 5.209, 11.818], [0.95, 10.071, 5.137], [8.902, 8.535, 11.901], [6.982, 8.707, 7.492], [5.445, 3.518, 6.321], [9.986, 9.406, 14.927], [2.179, 3.704, 11.097], [2.313, 3.588, 5.954], [0.058, 5.784, 7.729], [3.396, 7.33, 9.339], [2.355, 5.925, 12.571], [0.138, 5.9, 6.115], [1.889, 1.726, 8.186], [6.191, 5.788, 11.369], [4.656, 7.613, 8.296], [1.896, 7.487, 8.696], [2.762, 6.233, 16.852], [8.052, 3.9, 9.582], [2.177, 0.62, 5.51], [10.296, 10.442, 8.792], [6.676, 2.784, 11.432], [1.963, 1.126, 11.823], [1.224, 2.774, 16.604], [8.821, 9.131, 5.433], [3.919, 3.954, 5.863], [5.776, 3.847, 7.911], [0.394, 7.495, 5.765], [2.238, 0.575, 7.119], [6.264, 9.827, 5.25], [5.163, 8.738, 11.108], [7.304, 8.705, 5.878], [2.786, 2.234, 10.99], [0.506, 6.643, 9.04], [8.1, 1.357, 14.093], [8.852, 10.098, 9.496], [6.116, 5.641, 9.77], [5.75, 7.298, 11.72], [2.201, 5.341, 11.096], [7.601, 5.665, 5.961], [6.919, 4.729, 8.715], [9.415, 1.846, 13.247], [5.228, 9.742, 12.323], [7.612, 5.646, 7.583], [3.374, 5.86, 10.041], [9.173, 5.46, 5.514], [1.543, 9.318, 12.831], [2.057, 3.175, 7.502], [10.387, 9.056, 5.921], [0.536, 9.801, 10.299], [5.102, 0.3, 5.907], [5.416, 3.144, 12.348], [5.566, 8.991, 8.257], [0.801, 5.726, 10.336], [0.863, 10.417, 11.922], [8.002, 3.706, 11.219], [7.103, 7.134, 5.424], [5.124, 4.78, 12.154], [1.957, 2.213, 5.088], [9.385, 8.852, 10.467], [1.336, 4.87, 5.604], [3.652, 8.411, 10.545], [5.946, 9.309, 9.799], [9.169, 3.025, 12.065], [9.786, 7.624, 9.476], [2.858, 1.685, 9.472], [0.134, 2.299, 14.188], [6.433, 1.979, 15.531], [1.211, 1.8, 20.218], [6.826, 6.922, 18.132], [1.295, 7.296, 22.417], [6.602, 4.307, 18.238], [8.284, 1.809, 20.25], [8.295, 5.93, 23.893], [10.046, 4.63, 23.522], [4.798, 2.046, 22.42], [4.798, 5.927, 23.889], [9.994, 5.674, 19.826], [8.156, 9.793, 19.748], [1.214, 3.185, 18.579], [8.393, 8.294, 18.415], [6.544, 9.879, 23.519], [6.548, 4.634, 23.52], [8.988, 6.822, 15.02], [6.494, 0.492, 19.866], [6.544, 8.407, 22.127], [1.313, 4.589, 20.058], [1.294, 2.045, 22.422], [1.278, 7.106, 20.249], [1.294, 8.736, 23.942], [8.293, 0.677, 23.897], [4.921, 2.992, 18.413], [10.055, 0.402, 19.805], [10.043, 9.881, 23.52], [3.046, 3.156, 22.136], [10.046, 3.157, 22.134], [8.292, 8.736, 23.939], [4.799, 3.487, 23.947], [1.574, 7.423, 16.599], [1.299, 9.793, 20.074], [10.0, 7.058, 18.32], [4.635, 4.518, 19.718], [4.792, 0.677, 23.892], [10.046, 8.406, 22.13], [3.045, 8.408, 22.13], [2.635, 9.863, 17.93], [8.295, 7.295, 22.415], [3.077, 5.81, 19.838], [4.842, 6.949, 20.355], [4.794, 7.295, 22.416], [3.046, 4.63, 23.522], [9.954, 0.583, 12.314], [1.296, 5.926, 23.89], [6.547, 1.639, 18.178], [6.497, 5.752, 19.788], [8.27, 7.087, 20.275], [5.545, 2.869, 13.904], [1.287, 8.344, 18.548], [4.368, 6.493, 16.406], [8.296, 3.488, 23.947], [10.141, 9.599, 18.099], [10.043, 5.878, 21.935], [9.952, 4.303, 18.245], [8.296, 2.044, 22.422], [10.0, 1.744, 18.283], [1.295, 3.484, 23.95], [3.038, 0.629, 21.936], [7.911, 3.106, 16.379], [3.045, 5.88, 21.936], [10.041, 0.628, 21.937], [3.019, 0.445, 19.659], [4.795, 8.735, 23.943], [6.542, 0.629, 21.936], [8.301, 3.1, 18.539], [4.875, 1.795, 20.274], [1.292, 0.676, 23.894], [6.547, 5.879, 21.932], [6.548, 3.158, 22.133], [3.044, 9.882, 23.52], [3.748, 10.367, 13.843], [7.411, 9.02, 16.794], [4.268, 6.466, 14.117], [3.118, 7.228, 18.374], [7.461, 5.577, 16.148], [2.334, 3.228, 14.91], [4.875, 2.95, 16.389], [0.232, 0.663, 16.157], [3.06, 2.114, 18.483], [0.617, 7.46, 14.422], [2.431, 5.555, 15.273], [6.242, 6.739, 14.492], [8.256, 4.544, 20.059], [7.848, 8.949, 14.451], [4.84, 8.746, 17.236], [2.481, 0.854, 15.025], [2.571, 4.891, 17.838], [5.566, 0.146, 15.312], [4.19, 2.24, 11.792], [3.671, 8.426, 14.67], [4.908, 9.885, 19.335]]}, "structure_after_r2SCAN": {"cell_angstrom": [10.5, 10.5, 29.0], "elements": "O O O O O O O O O O Si O O Si O Si O Si Si Si O O Si O Si Si O O O O O O O O O Si Si Si Si O O O O Si Si Si Si O O O O O O Si O Si Si Si O Si Si O O O Si O O O O O O O Hf O O Hf O O O Hf Hf O Hf O Hf Hf Hf Hf O Hf O O Hf O O O Hf Hf Hf O O O O O O O O O O O O Hf Hf O Hf Hf O O O Hf O O Hf O O O O O Hf O O O O O O Hf O O Hf O O O O Hf Ce O Ce O Pm Pm O Pm O Pm O O O Pm Pm O O O O O O", "tags": "000000101001100110010111001110000001011111110011010100101011101010111111111211222211112211212122112222211112221211221211111121212122122122112222111111111111111111111", "positions_angstrom": [[5.554, 1.892, 6.026], [6.562, 4.452, 5.518], [10.26, 9.547, 7.464], [0.335, 1.472, 8.583], [4.855, 10.169, 7.391], [3.696, 0.195, 5.05], [7.702, 5.273, 11.763], [0.95, 10.071, 5.137], [8.871, 8.721, 11.909], [6.982, 8.707, 7.492], [5.445, 3.518, 6.321], [10.178, 10.028, 14.862], [2.087, 3.57, 10.892], [2.313, 3.588, 5.954], [0.058, 5.784, 7.729], [3.394, 7.316, 9.347], [2.353, 5.608, 12.517], [0.138, 5.9, 6.115], [1.889, 1.726, 8.186], [6.221, 5.821, 11.369], [4.656, 7.613, 8.296], [1.885, 7.499, 8.717], [2.803, 6.926, 16.587], [8.11, 3.936, 9.508], [2.177, 0.62, 5.51], [10.296, 10.442, 8.792], [6.746, 2.855, 11.353], [2.129, 0.982, 11.745], [1.271, 3.542, 16.267], [8.821, 9.131, 5.433], [3.919, 3.954, 5.863], [5.776, 3.847, 7.911], [0.394, 7.495, 5.765], [2.238, 0.575, 7.119], [6.264, 9.827, 5.25], [5.185, 8.794, 11.09], [7.304, 8.705, 5.878], [2.818, 2.156, 10.885], [0.49, 6.653, 9.047], [8.2, 1.58, 13.962], [8.835, 10.124, 9.456], [6.118, 5.628, 9.766], [5.801, 7.353, 11.599], [2.175, 5.208, 10.988], [7.601, 5.665, 5.961], [6.919, 4.729, 8.715], [9.518, 2.015, 13.116], [5.251, 9.74, 12.348], [7.612, 5.646, 7.583], [3.351, 5.821, 9.994], [9.173, 5.46, 5.514], [1.374, 9.157, 12.706], [2.057, 3.175, 7.502], [10.387, 9.056, 5.921], [0.526, 9.806, 10.245], [5.102, 0.3, 5.907], [5.454, 3.191, 12.234], [5.566, 8.991, 8.257], [0.778, 5.698, 10.309], [0.905, 10.395, 11.862], [8.061, 3.785, 11.137], [7.103, 7.134, 5.424], [5.147, 4.799, 12.102], [1.957, 2.213, 5.088], [9.358, 8.898, 10.45], [1.336, 4.87, 5.604], [3.668, 8.382, 10.57], [5.917, 9.397, 9.776], [9.274, 3.129, 11.906], [9.767, 7.623, 9.518], [2.935, 1.589, 9.386], [0.199, 2.595, 14.011], [6.501, 2.543, 15.61], [1.228, 2.537, 19.863], [6.779, 7.64, 17.799], [1.312, 8.066, 22.074], [6.641, 5.008, 17.989], [8.294, 2.54, 19.887], [8.312, 6.701, 23.55], [10.062, 5.402, 23.179], [4.814, 2.817, 22.077], [4.814, 6.698, 23.546], [10.035, 6.384, 19.509], [8.136, 10.526, 19.396], [1.247, 3.929, 18.211], [8.43, 8.993, 18.1], [6.56, 10.65, 23.176], [6.565, 5.405, 23.177], [8.767, 7.528, 14.934], [6.493, 1.214, 19.523], [6.561, 9.178, 21.784], [1.331, 5.323, 19.738], [1.311, 2.816, 22.078], [1.326, 7.842, 19.925], [1.311, 9.506, 23.599], [8.31, 1.448, 23.554], [4.917, 3.772, 18.154], [10.068, 1.137, 19.474], [10.06, 10.652, 23.177], [3.063, 3.927, 21.793], [10.062, 3.928, 21.791], [8.309, 9.507, 23.596], [4.816, 4.258, 23.604], [1.584, 8.077, 16.355], [1.332, 10.515, 19.776], [10.05, 7.775, 18.017], [4.665, 5.276, 19.443], [4.809, 1.448, 23.549], [10.062, 9.177, 21.787], [3.062, 9.179, 21.787], [2.421, 10.721, 17.52], [8.312, 8.066, 22.072], [3.11, 6.572, 19.529], [4.877, 7.721, 20.007], [4.811, 8.066, 22.072], [3.063, 5.402, 23.179], [10.075, 0.724, 12.235], [1.313, 6.697, 23.548], [6.577, 2.343, 17.781], [6.519, 6.491, 19.488], [8.271, 7.826, 19.92], [5.498, 2.652, 13.723], [1.286, 9.049, 18.25], [4.42, 7.07, 16.131], [8.313, 4.259, 23.604], [10.147, 10.301, 17.827], [10.059, 6.649, 21.592], [9.986, 5.03, 17.922], [8.312, 2.815, 22.079], [10.061, 2.436, 17.922], [1.311, 4.255, 23.607], [3.054, 1.4, 21.593], [7.96, 3.874, 16.047], [3.062, 6.651, 21.593], [10.058, 1.399, 21.594], [2.997, 1.184, 19.314], [4.812, 9.506, 23.6], [6.559, 1.4, 21.593], [8.377, 3.833, 18.222], [4.931, 2.563, 19.918], [1.309, 1.447, 23.551], [6.564, 6.65, 21.589], [6.565, 3.928, 21.79], [3.06, 10.653, 23.177], [4.122, 11.067, 13.846], [7.424, 9.68, 16.499], [4.141, 7.119, 13.876], [3.176, 7.996, 18.046], [7.258, 6.147, 15.922], [2.055, 3.92, 14.361], [5.059, 3.761, 16.108], [0.741, 1.207, 16.072], [3.091, 2.849, 18.144], [0.402, 7.932, 14.448], [2.376, 6.226, 15.045], [6.039, 6.433, 14.023], [8.307, 5.27, 19.749], [8.082, 9.719, 14.317], [5.034, 9.295, 16.984], [2.702, 1.672, 14.686], [2.628, 5.619, 17.594], [5.57, 0.688, 15.5], [4.25, 2.308, 11.585], [3.927, 9.147, 14.737], [4.876, 10.656, 18.932]]}, "notes_on_the_results": {"known_limit": "Where our DFT code holds a lanthanide's 4f shell in the core, it uses pslibrary's PAW files with an added f projector. That projector was set by agreement with VASP, so a repeat in VASP isn't wholly independent. "}, "run_times": ["melt and quench of 2 cells with the learned potential PET-MAD, 64 runs (165 atoms): 2,588 to 6,067 s each on 4 vCPUs (AMD EPYC, Intel Xeon).", "r²SCAN relaxation in our DFT code, 128 runs (165 atoms): 529 to 2,604 s each on 16 vCPUs (AMD EPYC, Intel Xeon).", "HSE06 single point in our DFT code, 4 runs (165 atoms): 817 to 1,322 s each on 16 vCPUs (AMD EPYC, Intel Xeon)."]}